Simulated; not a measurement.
{"formula": "V2CuZn", "space_group": "Pmma", "property": "orbital make-up of the electronic states", "method": {"name": "r²SCAN, with Löwdin's projections of the states", "program": "our DFT code", "known_error": "In our tests on 61 crystals, our DFT code and VASP agreed within 0.05 eV on a centre and 1 point on a share nine times in ten, but another choice of orbitals often changes a share by 10 to 60% of itself, and typically moves a centre by 0.1 eV, or by 0.3 for an early metal's d and 0.7 for a metal's p."}, "notes": ["Our DFT code projects the states on free atoms' orbitals, made orthogonal by Löwdin's method, and our own script averages over energy, so counts and shares are approximate.", "A shell's centre is the mean energy of the middle 80% of its filled states, over all its element's atoms, and its marks are the means around their 10% and 90% points. Its count includes its share of the bonds, so a formally empty shell has one too.", "In our tests against measurement (in arXiv:1505.05245 and arXiv:2007.11150), r²SCAN put the d states of Zn and Cd 1.6 to 3.2 eV too high.", "Energies are from the Fermi level, and states are counted down to −12 eV, or −17 for V 3d and Zn 3d. A shell may have gaps between its marks, so its centre is a mean and needn't be a level. Weight in a distant band can pull a mark far out, and the centre too.", "Densities of states are of both spins, and are converged to about 5%, except beside narrow peaks and in dips. Those at the Fermi level are averaged over about 0.1 eV, so beside a steep edge they take in its tail.", "The rest of the states lies in shells that aren't named, such as most elements' outer s, or in no orbital, as between the atoms. Most metals' empty p shells aren't projected on, so their neighbours' counts and shares take in part of that weight."], "values": {"filled_shells": {"V 3d": {"electrons_per_atom": 4.0, "centre_eV": -1.55, "lower_mark_eV": -3.3, "upper_mark_eV": -0.4}, "Cu 3d": {"electrons_per_atom": 9.8, "centre_eV": -3.32, "lower_mark_eV": -4.3, "upper_mark_eV": -2.3}, "Zn 3d": {"electrons_per_atom": 10.0, "centre_eV": -7.51, "lower_mark_eV": -7.9, "upper_mark_eV": -7.0}}, "states_at_the_fermi_level_per_eV_per_atom": 0.55, "mean_states_per_eV_per_atom_in_ranges_from_the_fermi_level": {"−1.5 to 0 eV": 0.92, "−0.3 to 0 eV": 0.68, "0 to 0.3 eV": 0.55, "0 to 1.5 eV": 0.58}, "shares_at_the_fermi_level_percent": {"V 3d": 70, "Cu 3d": 4, "Zn 3d": 1, "the rest": 26}, "states_at_the_fermi_level_per_eV_per_atom_of_its_element": {"V 3d": 0.76, "Cu 3d": 0.094, "Zn 3d": 0.013}}, "structure": {"cell": {"a": 3.199, "b": 3.87, "c": 8.314}, "sites": [["V", "2e", 0.25, 0, 0.1253], ["V", "2f", 0.25, 0.5, 0.8783], ["Cu", "2e", 0.25, 0, 0.6227], ["Zn", "2f", 0.25, 0.5, 0.3784]], "relaxed_in": "r²SCAN", "starting_structure": "a calculated one from the Alexandria database"}, "ground_state": {"method": "r²SCAN", "program": "our DFT code", "energy_above_hull_meV_per_atom": 5, "magnetic_order": "none"}, "notes_on_the_results": {"notes": ["Within 1.5 eV of the Fermi level the density of states, per eV and atom and averaged over about 0.1 eV, is highest (1.13) at −0.45 eV. Within 1.5 eV of the Fermi level it is lowest (0.43) at +1.05 eV."]}, "run_times": {"this_property": ["Our DFT code, r²SCAN single point with density of states (8 atoms, 495 k-points, 2,856-point k-mesh for the density of states): 22 s on 16 vCPUs (AMD EPYC)."]}}